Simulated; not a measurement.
{"formula": "USnTe", "space_group": "P4/nmm", "property": "orbital make-up of the electronic states", "method": {"name": "r²SCAN+rVV10, with Löwdin's projections of the states", "program": "our DFT code", "known_error": "In our tests on 61 crystals, our DFT code and VASP agreed within 0.05 eV on a centre and 1 point on a share nine times in ten, but another choice of orbitals often changes a share by 10 to 60% of itself, and typically moves a centre by 0.1 eV, or by 0.3 for an early metal's d and 0.7 for a metal's p."}, "notes": ["Our DFT code projects the states on free atoms' orbitals, made orthogonal by Löwdin's method, and our own script averages over energy, so counts and shares are approximate.", "A shell's centre is the mean energy of the middle 80% of its filled states, over all its element's atoms, and its marks are the means around their 10% and 90% points. Its count includes its share of the bonds, so a formally empty shell has one too.", "Energies are from the Fermi level, and states are counted down to −12 eV, or −17 for U 6d, Sn 5s, Sn 5p, Te 5s and Te 5p. A shell may have gaps between its marks, so its centre is a mean and needn't be a level. Weight in a distant band can pull a mark far out, and the centre too.", "In reality the 5f states of U are much changed by spin–orbit coupling and by correlation, which are left out, so their figures are only a rough guide.", "Densities of states are of both spins, and are converged to about 5%, except beside narrow peaks and in dips. Those at the Fermi level are averaged over about 0.1 eV, so beside a steep edge they take in its tail.", "The rest of the states lies in shells that aren't named, such as most elements' outer s, or in no orbital, as between the atoms. Most metals' empty p shells aren't projected on, so their neighbours' counts and shares take in part of that weight.", "The d shell of U is wide enough to take in part of the neighbours' states, so its weight in the filled states and at the Fermi level can be too high.", "These states are calculated without spin–orbit coupling, which would split Sn 5p and Te 5p.", "The remaining notes are on the crystal's structure and ground state.", "A partly filled 5f shell has several states in r²SCAN, and a calculation can end in one that is up to 0.1 eV per atom above the lowest, with another gap and another ranking of the magnetic orders. In our tests, r²SCAN's volumes for metals with moments on uranium ran from 4% too small to 7% too large.", "DFT can miss strong correlation in the 5f bands of uranium, so the real states at the Fermi level may be quite different.", "r²SCAN+rVV10 can give a metal moments that are too large, or that the real one lacks, and can choose the wrong order."], "caution": "The crystal's structure or ground state is in some doubt; see the notes after the results.", "values": {"filled_shells": {"U 6d": {"electrons_per_atom": 2.6, "centre_eV": null, "lower_mark_eV": null, "upper_mark_eV": -0.5}, "U 5f": {"electrons_per_atom": 3.0, "centre_eV": -0.41, "lower_mark_eV": -1.8, "upper_mark_eV": -0.1}, "Sn 5s": {"electrons_per_atom": 1.3, "centre_eV": -6.94, "lower_mark_eV": -9.2, "upper_mark_eV": -3.2}, "Sn 5p": {"electrons_per_atom": 2.6, "centre_eV": -2.23, "lower_mark_eV": null, "upper_mark_eV": -0.5}, "Te 5s": {"electrons_per_atom": 1.6, "centre_eV": -11.24, "lower_mark_eV": -11.7, "upper_mark_eV": -10.2}, "Te 5p": {"electrons_per_atom": 4.2, "centre_eV": -2.95, "lower_mark_eV": -4.4, "upper_mark_eV": -1.5}}, "states_at_the_fermi_level_per_eV_per_atom": 0.94, "mean_states_per_eV_per_atom_in_ranges_from_the_fermi_level": {"−1.5 to 0 eV": 1.13, "−0.3 to 0 eV": 1.74, "0 to 0.3 eV": 0.61, "0 to 1.5 eV": 0.91}, "shares_at_the_fermi_level_percent": {"U 5f": 77, "Sn 5p": 9, "U 6d": 6, "Te 5p": 6, "Sn 5s": 1, "the rest": 1}, "states_at_the_fermi_level_per_eV_per_atom_of_its_element": {"U 6d": 0.17, "U 5f": 2.19, "Sn 5s": 0.02, "Sn 5p": 0.26, "Te 5s": 0.004, "Te 5p": 0.16}}, "structure": {"origin_choice": 2, "cell": {"a": 4.267, "c": 9.326}, "sites": [["U", "2c", 0.25, 0.25, 0.2755], ["Sn", "2a", 0.75, 0.25, 0], ["Te", "2c", 0.25, 0.25, 0.6284]], "relaxed_in": "r²SCAN+rVV10", "starting_structure": "a measured one from the Crystallography Open Database"}, "ground_state": {"method": "r²SCAN+rVV10", "program": "our DFT code", "energy_above_hull_meV_per_atom": 0, "magnetic_order": "antiferromagnetic"}, "notes_on_the_results": {"notes": ["Part of U 6d lies far down, among the s bands, which pull its lower mark down to −9.1 eV, and can pull its centre too, which comes out at −2.92 eV, so neither is given as a value.", "Part of Sn 5p lies far down, among the s bands, which pull its lower mark down to −6.8 eV, so that isn't given as a value.", "Within 1.5 eV of the Fermi level the density of states, per eV and atom and averaged over about 0.1 eV, is highest (2.66) at −0.30 eV. It stays above half of that from −0.53 to −0.12 eV. Within 1.5 eV of the Fermi level it is lowest (0.28) at +0.80 eV.", "The remaining notes are on the crystal's structure and ground state.", "The ground state's moments on uranium are the spins alone, without the orbital moments that spin–orbit coupling brings. The real moments on uranium, and their order, may be quite different, and in many such metals they vanish."]}, "run_times": {"this_property": ["Our DFT code, r²SCAN+rVV10 single point with density of states (12 atoms, 192 k-points, 900-point k-mesh for the density of states, spin-polarised): 49 s on 16 vCPUs (AMD EPYC)."]}}